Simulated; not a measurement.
{"formula": "Ti2Zn3Ga", "space_group": "Pmm2", "property": "electric field gradients and quadrupole couplings", "method": {"name": "r²SCAN", "program": "dft", "known_error": "In our tests on 74 crystals, 83 quadrupole couplings of various elements lay typically 10% from the measured ones, and within 25% four times in five, though small ones can be far off."}, "notes": ["The gradients are for atoms at rest. Vzz is the tensor's principal value of largest size. A coupling is the size of eQVzz/h, for the isotope's tabulated quadrupole moment Q (Stone, IAEA, INDC(NDS)-0833, 2021). A site's number counts its element's sites in the structure's order."], "caution": "Some of these results are doubtful; see the notes after them.", "structure": {"cell": {"a": 2.927, "b": 4.214, "c": 7.283}, "sites": [["Ti", "1a", 0, 0, 0], ["Ti", "1b", 0, 0.5, 0.4946], ["Zn", "1c", 0.5, 0, 0.3348], ["Zn", "1c", 0.5, 0, 0.666], ["Zn", "1d", 0.5, 0.5, 0.8263], ["Ga", "1d", 0.5, 0.5, 0.1623]], "relaxed_in": "r²SCAN", "starting_structure": "a calculated one from the Alexandria database"}, "values": {"sites": {"Ti1": {"Vzz_1e21_V_per_m2": -6.93, "asymmetry": 0.09, "isotope": "49Ti", "quadrupole_coupling_size_MHz": 41.4, "highest_NQR_line_MHz": 8.86}, "Ti2": {"Vzz_1e21_V_per_m2": -7.41, "asymmetry": 0.08, "isotope": "49Ti", "quadrupole_coupling_size_MHz": 44.2, "highest_NQR_line_MHz": 9.47}, "Zn1": {"Vzz_1e21_V_per_m2": 3.03, "asymmetry": 0.54, "isotope": "67Zn", "quadrupole_coupling_size_MHz": 8.93, "highest_NQR_line_MHz": 2.55}, "Zn2": {"Vzz_1e21_V_per_m2": 4.87, "asymmetry": 0.06, "isotope": "67Zn", "quadrupole_coupling_size_MHz": 14.4, "highest_NQR_line_MHz": 4.31}, "Zn3": {"Vzz_1e21_V_per_m2": 4.36, "asymmetry": 0.43, "isotope": "67Zn", "quadrupole_coupling_size_MHz": 12.9, "highest_NQR_line_MHz": 3.73}, "Ga": {"Vzz_1e21_V_per_m2": 6.37, "asymmetry": 0.06, "Vzz_axis": "along a", "isotope": "69Ga", "quadrupole_coupling_size_MHz": 26.3, "highest_NQR_line_MHz": 13.2}}}, "ground_state": {"method": "r²SCAN", "program": "dft", "energy_above_hull_meV_per_atom": 43, "magnetic_order": "none"}, "notes_on_the_results": {"notes": ["By Löwdin's projections, Ga's p orbital along the axis of Vzz holds 0.84 electrons, and the two across it 1.12 each on average. These counts move charge from anions to cations, so they compare only between sites with like neighbours, and to about 0.03 electron. In our tests such counts followed large changes of a gradient, but not always those of about 10%.", "At Ti1, Ti2, Zn1, Zn2 and Zn3, a coarser mesh of k-points may change the gradient by up to a quarter, or by 0.04 × 10²¹ V/m² where it is small."]}, "run_times": {"this_property": ["r²SCAN single point with electric field gradients (6 atoms, 4,256 k-points): 30 s on 16 vCPUs (AMD EPYC).", "r²SCAN single point with electric field gradients (6 atoms, 2,112 k-points): 63 s on 4 vCPUs (AMD EPYC).", "r²SCAN single point (6 atoms, 960 k-points): 42 s on 4 vCPUs (AMD EPYC).", "Together these used 15 vCPU-minutes."]}}